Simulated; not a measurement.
{"material": "amorphous SiO₂/largely crystalline HfO₂ with an oxide layer of Eu", "family": "dipole layers between amorphous silica and largely crystalline hafnia", "design": {"dopant": "Eu", "codopant": null, "share": 50}, "added_cations_1e14_per_cm2": {"Eu": 7.26}, "method": "Learned potentials made this structure. NEP89 quenched the two films, and PET-MAD relaxed them, and then, with every mass set to 25 u, melted the middle of the stack at 5000 K, held it at 3200 K for 4.5 ps, cooled it to 1400 K in 9 ps and then to 100 K, and relaxed it. r²SCAN in VASP at 420 eV (PAW, Γ point, dipole correction) then relaxed it for up to 12 steps, towards 0.12 eV/Å. Atoms tagged 0 stayed where the potentials put them, and those tagged 2 moved as one body. A threshold shift is the vacuum step of a blank, which is the same stack with a layer of HfO₂, less this stack's. The learned potential is poor for open 4f shells, so it melted Y in place of Eu, and only the DFT relaxation tells the two apart. There Eu is trivalent, with its 4f electrons held in the core, so their levels are left out of the gap. Our DFT code has no PAW file of Eu, Gd or Yb with 4f in the core, so VASP calculated these cells. The undoped ones are our DFT code's.", "check_against_measurements": "This method missed its check: for six elements, differences between mean shifts were 0.32 V off, where 0.25 was allowed and predicting no change gives 0.44. That supports a large change's direction, and not its size. The other quantities are unchecked. No measured shift was compared for Eu.", "limits": "There is no silicon channel, gate metal or fixed charge, and the layer was put at the interface by hand. The potentials have no explicit long-range electrostatics. PET-MAD's energies favour large dipoles more than r²SCAN's do, so it probably exaggerates differences between layers. The slab's free faces can set its gap. The melt's height is fixed by an assumed volume for each oxide, which the added thickness mostly repeats.", "note": "This is one small glass. Its step scatters from glass to glass by 0.6 to 1.2 V, depending on the layer, so only the mean of many is a prediction. A state's shares are of its weight inside VASP's PAW spheres, and another division would give other shares.", "zero_of_the_shifts": "The blank only adds HfO₂ to HfO₂, which should shift nothing, yet its vacuum step lies 0.26 ± 0.05 V from that of the stack with no layer, for an unknown cause. So the zero of these shifts is unsure by about that much, and those from the blank were mostly more negative than the measured ones.", "threshold_shift_of_all_cells_V": {"mean": -0.406, "standard_error": 0.071, "cells": 128, "mean_from_the_stack_with_no_layer": -0.141}, "r2SCAN": {"vacuum_step_hafnia_less_silica_eV": -1.343, "slab_gap_eV": 4.0, "highest_filled_state_shares": {"O": 0.9, "Si": 0.0, "Hf": 0.02, "Eu": 0.09}, "lowest_empty_state_shares": {"O": 0.14, "Si": 0.0, "Hf": 0.86, "Eu": 0.0}, "threshold_shift_V": 0.327, "largest_force_left_eV_per_angstrom": 0.273, "dopants": {"Eu": {"effective_coordination_number": 5.24, "oxygen_bond_angstrom": 2.296, "share_of_its_oxygens_on_Si": 0.46, "share_of_its_oxygens_on_Hf": 0.54}}, "Si_O_Si_bridges": 41, "oxygens_on_one_Si": 14, "O_O_bonds": 0}, "structure_from_the_learned_potentials": {"cell_angstrom": [10.5, 10.5, 29.0], "elements": "O Si O O O Si Si Si Si O O Si O O O O Si O O O O O O Si O Si O O O O O Si O O O O Si O O Si O O Si O Si Si O O O Si Si Si Si O Si Si O Si O O O Si Si O O O O O O O O O O Hf O O O Hf Hf Hf O O O Hf O O O O Hf Hf Hf Hf O Hf Hf O O O O O Hf Hf O O O Hf Hf Hf O O O O O O O Hf O O O O O O O Hf O O Hf Hf Hf O O Hf O O O O Hf O O O O O O Hf O Eu Eu Eu O O O O O O Eu O O O O Eu Eu Eu Eu O", "tags": "10011101111111000001100011010111011110101011100001010001110100000111000122221112212121111111212211222121222122221112111221121212211122112211221211111111111111111111", "positions_angstrom": [[6.358, 7.281, 11.319], [4.524, 10.298, 5.675], [1.972, 4.996, 6.221], [3.217, 0.054, 9.553], [4.399, 6.096, 10.128], [5.052, 1.952, 11.335], [3.104, 3.962, 6.791], [2.062, 4.259, 12.363], [7.024, 5.926, 11.844], [1.158, 8.978, 9.546], [2.991, 5.024, 13.398], [1.707, 10.353, 10.204], [4.442, 3.212, 10.43], [7.793, 2.563, 9.575], [4.598, 0.019, 7.313], [3.506, 0.895, 5.012], [0.924, 6.164, 6.686], [7.426, 4.479, 6.068], [9.435, 8.549, 8.385], [2.153, 2.638, 12.505], [0.04, 7.258, 13.359], [1.912, 10.171, 6.616], [0.801, 6.593, 8.255], [9.848, 1.529, 6.019], [4.085, 8.419, 11.669], [7.243, 6.548, 16.861], [3.828, 8.836, 5.451], [6.035, 0.981, 10.447], [4.62, 3.964, 6.124], [4.192, 0.787, 12.105], [6.012, 2.656, 12.438], [0.133, 7.787, 9.191], [3.237, 8.404, 7.969], [3.362, 9.65, 13.919], [5.671, 3.462, 14.867], [8.187, 3.709, 13.809], [3.511, 9.782, 12.339], [7.57, 10.186, 7.268], [0.427, 4.422, 12.575], [2.565, 8.672, 6.495], [8.826, 8.943, 12.274], [9.697, 3.078, 6.426], [7.642, 1.19, 10.381], [8.48, 6.279, 12.464], [6.606, 3.67, 13.561], [2.15, 1.126, 5.895], [9.974, 0.565, 7.332], [9.91, 5.659, 6.302], [6.497, 2.114, 6.655], [3.672, 4.613, 9.865], [7.138, 0.727, 6.085], [9.537, 7.544, 12.107], [8.919, 4.444, 6.774], [8.658, 4.427, 8.392], [4.135, 9.626, 8.598], [7.372, 4.064, 9.263], [5.226, 8.709, 9.407], [4.953, 7.588, 10.566], [6.092, 4.233, 8.27], [0.766, 1.121, 10.13], [2.488, 2.455, 6.791], [8.942, 10.105, 8.15], [6.124, 3.7, 6.727], [1.508, 7.546, 6.012], [8.492, 1.073, 5.24], [7.197, 4.892, 10.619], [8.478, 0.063, 9.616], [10.095, 7.192, 10.609], [3.309, 4.565, 8.256], [6.03, 0.002, 5.139], [0.724, 1.404, 5.162], [2.333, 4.658, 10.783], [3.595, 2.66, 22.17], [5.345, 3.777, 22.452], [0.098, 5.187, 21.97], [5.338, 5.148, 23.921], [9.323, 6.674, 19.643], [7.282, 0.16, 19.776], [5.128, 4.561, 18.381], [7.098, 1.194, 23.561], [7.095, 10.437, 21.979], [5.868, 2.916, 17.597], [1.844, 10.397, 23.933], [3.67, 7.752, 19.82], [7.092, 7.911, 22.162], [5.55, 8.336, 20.282], [1.831, 8.492, 20.372], [1.489, 10.111, 15.915], [2.194, 6.531, 17.299], [3.832, 1.927, 20.077], [9.598, 4.919, 18.702], [5.648, 1.696, 16.075], [3.583, 5.188, 21.97], [10.437, 1.921, 20.06], [8.848, 3.775, 22.454], [8.842, 5.15, 23.922], [5.38, 0.713, 19.837], [5.58, 10.155, 16.854], [8.85, 10.398, 23.931], [5.345, 10.398, 23.934], [5.342, 9.028, 22.462], [1.845, 3.314, 17.394], [3.592, 10.436, 21.978], [6.64, 5.505, 19.25], [0.097, 2.66, 22.172], [3.588, 6.439, 23.555], [1.845, 3.778, 22.458], [0.045, 8.604, 19.461], [0.097, 10.438, 21.974], [0.091, 7.912, 22.165], [5.349, 2.34, 23.981], [1.837, 7.591, 23.985], [9.278, 3.777, 20.254], [4.912, 3.567, 20.206], [0.583, 7.899, 17.716], [3.596, 1.191, 23.561], [10.435, 2.672, 18.167], [5.786, 5.821, 16.749], [8.162, 0.067, 17.913], [1.848, 2.34, 23.988], [5.343, 7.588, 23.983], [9.312, 9.618, 15.553], [7.265, 7.786, 18.019], [7.09, 6.441, 23.55], [0.699, 6.054, 15.789], [7.088, 5.186, 21.966], [7.416, 9.46, 16.439], [8.843, 9.028, 22.458], [0.097, 1.189, 23.562], [1.107, 2.408, 15.845], [1.044, 5.036, 18.309], [7.325, 7.143, 20.014], [7.099, 2.662, 22.168], [8.838, 7.59, 23.982], [3.268, 4.682, 16.751], [3.847, 1.287, 15.57], [1.841, 9.028, 22.458], [3.59, 7.911, 22.171], [8.563, 1.379, 20.378], [1.837, 2.601, 20.445], [1.842, 5.148, 23.932], [8.846, 2.341, 23.988], [8.561, 8.99, 20.29], [0.091, 6.442, 23.555], [3.193, 2.176, 18.23], [2.11, 1.226, 14.21], [4.333, 5.509, 14.934], [3.611, 9.513, 16.166], [0.256, 0.065, 19.008], [3.226, 8.384, 18.058], [6.15, 5.228, 13.051], [8.389, 1.415, 11.781], [1.989, 10.018, 11.795], [0.002, 1.097, 13.521], [10.339, 0.694, 16.876], [3.106, 7.305, 15.661], [3.59, 5.992, 18.979], [8.46, 5.47, 17.066], [7.418, 7.536, 15.571], [10.476, 2.288, 11.75], [0.546, 8.211, 15.268], [9.83, 5.228, 14.237], [8.628, 0.135, 13.531], [7.152, 0.634, 15.122]]}, "structure_after_r2SCAN": {"cell_angstrom": [10.5, 10.5, 29.0], "elements": "O Si O O O Si Si Si Si O O Si O O O O Si O O O O O O Si O Si O O O O O Si O O O O Si O O Si O O Si O Si Si O O O Si Si Si Si O Si Si O Si O O O Si Si O O O O O O O O O O Hf O O O Hf Hf Hf O O O Hf O O O O Hf Hf Hf Hf O Hf Hf O O O O O Hf Hf O O O Hf Hf Hf O O O O O O O Hf O O O O O O O Hf O O Hf Hf Hf O O Hf O O O O Hf O O O O O O Hf O Eu Eu Eu O O O O O O Eu O O O O Eu Eu Eu Eu O", "tags": "10011101111111000001100011010111011110101011100001010001110100000111000122221112212121111111212211222121222122221112111221121212211122112211221211111111111111111111", "positions_angstrom": [[6.33, 7.3, 11.356], [4.524, 10.298, 5.675], [1.972, 4.996, 6.221], [3.209, 0.054, 9.544], [4.41, 6.108, 10.114], [4.996, 1.961, 11.332], [3.104, 3.962, 6.791], [2.059, 4.307, 12.335], [7.016, 5.938, 11.846], [1.151, 8.974, 9.542], [2.995, 5.046, 13.386], [1.689, 10.361, 10.176], [4.398, 3.227, 10.429], [7.776, 2.579, 9.606], [4.598, 0.019, 7.313], [3.506, 0.895, 5.012], [0.924, 6.164, 6.686], [7.426, 4.479, 6.068], [9.435, 8.549, 8.385], [2.172, 2.683, 12.408], [0.074, 7.221, 13.317], [1.912, 10.171, 6.616], [0.801, 6.593, 8.255], [9.848, 1.529, 6.019], [4.043, 8.418, 11.664], [7.229, 6.605, 16.878], [3.828, 8.836, 5.451], [5.977, 1.001, 10.423], [4.62, 3.964, 6.124], [4.168, 0.772, 12.129], [5.939, 2.666, 12.449], [0.134, 7.78, 9.186], [3.237, 8.404, 7.969], [3.264, 9.626, 13.926], [5.729, 3.484, 14.902], [8.192, 3.65, 13.737], [3.457, 9.774, 12.344], [7.57, 10.186, 7.268], [0.442, 4.452, 12.624], [2.565, 8.672, 6.495], [8.895, 8.926, 12.222], [9.697, 3.078, 6.426], [7.59, 1.185, 10.372], [8.474, 6.286, 12.458], [6.603, 3.659, 13.552], [2.15, 1.126, 5.895], [9.974, 0.565, 7.332], [9.91, 5.659, 6.302], [6.497, 2.114, 6.655], [3.656, 4.638, 9.86], [7.138, 0.727, 6.085], [9.564, 7.508, 12.074], [8.919, 4.444, 6.774], [8.658, 4.427, 8.392], [4.135, 9.626, 8.598], [7.37, 4.077, 9.265], [5.226, 8.718, 9.413], [4.94, 7.599, 10.571], [6.092, 4.233, 8.27], [0.758, 1.135, 10.087], [2.488, 2.455, 6.791], [8.942, 10.105, 8.15], [6.124, 3.7, 6.727], [1.508, 7.546, 6.012], [8.492, 1.073, 5.24], [7.189, 4.923, 10.607], [8.445, 0.079, 9.599], [10.112, 7.136, 10.583], [3.309, 4.565, 8.256], [6.03, 0.002, 5.139], [0.724, 1.404, 5.162], [2.311, 4.742, 10.764], [3.606, 2.72, 22.174], [5.356, 3.837, 22.455], [0.109, 5.247, 21.974], [5.349, 5.208, 23.924], [9.329, 6.732, 19.645], [7.304, 0.223, 19.815], [5.148, 4.607, 18.444], [7.108, 1.254, 23.565], [7.106, 10.497, 21.983], [5.946, 3.001, 17.652], [1.855, 10.458, 23.937], [3.682, 7.752, 19.888], [7.103, 7.971, 22.166], [5.551, 8.371, 20.308], [1.844, 8.548, 20.387], [1.556, 10.249, 15.99], [2.198, 6.596, 17.36], [3.85, 1.992, 20.112], [9.592, 4.983, 18.718], [5.732, 1.764, 16.152], [3.594, 5.248, 21.974], [10.445, 1.997, 20.082], [8.859, 3.836, 22.458], [8.852, 5.211, 23.925], [5.405, 0.799, 19.898], [5.68, 10.261, 16.952], [8.861, 10.458, 23.935], [5.356, 10.459, 23.938], [5.353, 9.089, 22.465], [1.868, 3.412, 17.463], [3.603, 10.496, 21.981], [6.662, 5.565, 19.285], [0.108, 2.721, 22.176], [3.599, 6.499, 23.559], [1.856, 3.838, 22.462], [0.067, 8.689, 19.481], [0.108, 10.498, 21.977], [0.102, 7.972, 22.169], [5.36, 2.401, 23.985], [1.848, 7.651, 23.989], [9.286, 3.844, 20.269], [4.948, 3.615, 20.251], [0.644, 7.993, 17.77], [3.607, 1.252, 23.565], [10.457, 2.767, 18.201], [5.788, 5.844, 16.835], [8.246, 0.034, 17.996], [1.859, 2.401, 23.992], [5.354, 7.648, 23.987], [9.357, 9.569, 15.588], [7.302, 7.825, 18.044], [7.101, 6.501, 23.554], [0.749, 6.136, 15.827], [7.099, 5.247, 21.97], [7.476, 9.501, 16.503], [8.854, 9.089, 22.461], [0.108, 1.25, 23.565], [1.171, 2.579, 15.86], [1.031, 5.127, 18.33], [7.353, 7.202, 20.03], [7.11, 2.722, 22.171], [8.849, 7.651, 23.986], [3.278, 4.764, 16.802], [3.96, 1.33, 15.579], [1.852, 9.089, 22.462], [3.601, 7.972, 22.175], [8.594, 1.426, 20.416], [1.848, 2.682, 20.447], [1.853, 5.209, 23.936], [8.857, 2.402, 23.992], [8.576, 9.047, 20.322], [0.102, 6.503, 23.559], [3.256, 2.285, 18.261], [2.183, 1.34, 14.212], [4.362, 5.584, 14.944], [3.684, 9.586, 16.25], [0.302, 0.152, 19.042], [3.28, 8.382, 18.124], [6.159, 5.223, 13.049], [8.316, 1.384, 11.782], [1.954, 10.026, 11.768], [0.011, 1.13, 13.54], [10.334, 0.784, 16.86], [3.09, 7.381, 15.707], [3.588, 6.004, 19.05], [8.487, 5.558, 17.038], [7.257, 7.611, 15.582], [10.411, 2.339, 11.708], [0.75, 8.278, 15.157], [9.805, 5.237, 14.325], [8.624, 0.11, 13.546], [7.265, 0.722, 15.252]]}, "run_times": ["melt and quench of 2 cells with the learned potential PET-MAD, 64 runs (164 atoms): 2,331 to 5,099 s each on 4 vCPUs (AMD EPYC, Intel Xeon).", "r²SCAN relaxation in VASP, 128 runs (164 atoms): 930 to 4,250 s each on 16 vCPUs (AMD EPYC, Intel Xeon).", "HSE06 single point in VASP, 4 runs (164 atoms): 1,273 to 1,551 s each on 16 vCPUs (AMD EPYC)."]}